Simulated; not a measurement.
{"formula": "C4H6CuO6", "space_group": "P2_1/c", "property": "Bader charges", "method": {"name": "r²SCAN+rVV10, with Bader's analysis of the density", "program": "our DFT code", "known_error": "In our tests on over 100 crystals, our DFT code's and VASP's mean charges of an element differed by 0.01 e in the median, and by about 0.3 e at most, in perchlorates, where our DFT code's match a calculation with all the electrons."}, "notes": ["Sites are numbered by element in the order of the structure's list, and are given only where an element's atoms differ by 0.05 e or more.", "A Bader charge is not an oxidation state: in a salt it's usually smaller, and in an alloy it also counts how the atoms share the space.", "Our own script averages the atoms' charges, and gives any maximum of the density on a bond between two like atoms of a non-metal or metalloid to those atoms.", "The remaining notes are on the crystal's structure and ground state.", "r²SCAN binds monovalent Cu in oxides too weakly against divalent Cu and the metal, by about 0.1 eV for each Cu atom in our test against measurement. So it makes Cu₂O unstable against CuO and Cu, though the real one is stable.", "Without a U, the gap in r²SCAN+rVV10 of a compound with moments on an open d shell can be several times too narrow.", "r²SCAN+rVV10 can choose the wrong magnetic order, or give one to a crystal that really has none."], "caution": "The crystal's structure or ground state is in some doubt; see the notes after the results.", "values": {"mean_charges_e": {"Cu": 1.3, "H": 0.29, "C": 1.09, "O": -1.23}, "charges_of_unlike_sites_e": {"H1": 0.11, "H2": 0.08, "H3": 0.66, "C1": 1.7, "C2": 0.47, "O1": -1.27, "O2": -1.21, "O3": -1.2}, "mean_basin_volumes_Å3": {"Cu": 9.5, "H": 4.3, "C": 6.4, "O": 14.8}}, "structure": {"cell": {"a": 4.889, "b": 8.949, "c": 7.256, "beta": 107.62}, "sites": [["Cu", "2a", 0, 0, 0], ["H", "4e", 0.2565, 0.1395, 0.6138], ["H", "4e", 0.3875, 0.1697, 0.4147], ["H", "4e", 0.5286, 0.125, 0.1409], ["C", "4e", 0.059, 0.7164, 0.1401], ["C", "4e", 0.2457, 0.2144, 0.4923], ["O", "4e", 0.1613, 0.5999, 0.2309], ["O", "4e", 0.2021, 0.6633, 0.6531], ["O", "4e", 0.3226, 0.1368, 0.0543]], "relaxed_in": "r²SCAN+rVV10", "starting_structure": "a measured one from the Crystallography Open Database"}, "ground_state": {"method": "r²SCAN+rVV10", "program": "our DFT code", "energy_above_hull_meV_per_atom": 156, "magnetic_order": "ferromagnetic", "kind_of_order_is_decided_in_this_method": false}, "notes_on_the_results": {"notes": ["The remaining notes are on the crystal's structure and ground state.", "Its volume ends 8% smaller and its cell's c ends 9% shorter than in the measured structure from which it began. The calculation leaves out thermal and zero-point expansion.", "The magnetic order is undecided, since the lowest states are too close to rank with confidence.", "The gap depends on the order: in r²SCAN+rVV10 and on the same k-points, another state, with opposed spins and no net moment, has a gap that is 0.06 eV wider."]}, "run_times": {"this_property": ["Our DFT code, r²SCAN+rVV10 single point with Bader charges (34 atoms, 144 k-points, spin-polarised): 65 s on 16 vCPUs (Intel Xeon)."]}}